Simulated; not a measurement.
{"formula": "Cs2BaI4", "space_group": "C2/m", "property": "orbital make-up of the electronic states", "method": {"name": "r²SCAN+rVV10, with Löwdin's projections of the states", "program": "our DFT code", "known_error": "In our tests on 61 crystals, our DFT code and VASP agreed within 0.05 eV on a centre and 1 point on a share nine times in ten, but another choice of orbitals often changes a share by 10 to 60% of itself, and typically moves a centre by 0.1 eV, or by 0.3 for an early metal's d and 0.7 for a metal's p."}, "notes": ["Our DFT code projects the states on free atoms' orbitals, made orthogonal by Löwdin's method, and our own script averages over energy, so counts and shares are approximate.", "A shell's centre is the mean energy of the middle 80% of its filled states, over all its element's atoms, and its marks are the means around their 10% and 90% points. Its count includes its share of the bonds, so a formally empty shell has one too.", "Energies are from the valence-band top, and states are counted down to −17 eV. A shell may have gaps between its marks, so its centre is a mean and needn't be a level. Weight in a distant band can pull a mark far out, and the centre too.", "The shares of the highest filled and the lowest empty state are means over any states that are degenerate with them. Those within 0.3 eV can differ, since a flatter band nearby can outweigh that state.", "The rest of the states lies in shells that aren't named, such as most elements' outer s, or in no orbital, as between the atoms. Most metals' empty p shells aren't projected on, so their neighbours' counts and shares take in part of that weight.", "The empty d shell of Ba is projected on for the shares, and not for the counts.", "The empty d shell of Cs isn't projected on, so the other atoms' shares take in part of that weight.", "The d shell of Ba is wide enough to take in part of the neighbours' states, so its weight in the filled states can be too high.", "These states are calculated without spin–orbit coupling, which would split Ba 5p, Cs 5p and I 5p.", "The remaining notes are on the crystal's structure and ground state.", "The gap of a halide in r²SCAN+rVV10 is typically 25 to 35% too narrow, by our tests.", "With spin–orbit coupling a gap in r²SCAN+rVV10 is usually too narrow, so it needn't be nearer the real one than the gap without."], "structure": {"cell": {"a": 14.627, "b": 5.153, "c": 10.377, "beta": 115.28}, "sites": [["Cs", "4i", 0.3488, 0, 0.3321], ["Ba", "2a", 0, 0, 0], ["I", "4i", 0.0711, 0, 0.3581], ["I", "4i", 0.3313, 0, 0.9329]], "relaxed_in": "r²SCAN+rVV10", "starting_structure": "a calculated one from the Alexandria database"}, "values": {"filled_shells": {"Cs 5p": {"electrons_per_atom": 6.0, "centre_eV": -7.39, "lower_mark_eV": -7.6, "upper_mark_eV": -7.3}, "Ba 5p": {"electrons_per_atom": 6.0, "centre_eV": -12.15, "lower_mark_eV": -12.4, "upper_mark_eV": -11.0}, "I 5p": {"electrons_per_atom": 5.7, "centre_eV": -0.96, "lower_mark_eV": -1.7, "upper_mark_eV": -0.4}}, "shares_within_0.3_eV_of_the_valence_band_top_percent": {"I 5p": 97, "Ba 5d": 1, "the rest": 2}, "shares_within_0.3_eV_of_the_conduction_band_bottom_percent": {"Ba 5d": 74, "I 5p": 2, "the rest": 24}, "shares_of_the_highest_filled_state_percent": {"I 5p": 99, "the rest": 1}, "shares_of_the_lowest_empty_state_percent": {"Ba 5d": 72, "I 5p": 1, "the rest": 26}}, "ground_state": {"method": "r²SCAN+rVV10", "program": "our DFT code", "energy_above_hull_meV_per_atom": 49, "magnetic_order": "none"}, "notes_on_the_results": {"notes": ["The highest energy at which Cs 5p holds most of the states is −7.24 eV, and the next band begins 5.20 eV above that. The highest energy at which Ba 5p holds most of the states is −12.04 eV, and the next band begins 0.55 eV above that."]}, "run_times": {"this_property": ["Our DFT code, r²SCAN+rVV10 single point with density of states, 2 runs (7 atoms, 6×6×6 k-mesh, 12×12×12 k-mesh for the density of states): 62 to 67 s each on 16 vCPUs (Intel Xeon).", "Of these, the runs added for the analysis of the shells (methods run: r²SCAN+rVV10) used 18 vCPU-minutes.", "Of these, the runs added for the analysis of the band edges (methods run: r²SCAN+rVV10) used 17 vCPU-minutes.", "A calculation may also rest on runs that weren't added for it."]}}